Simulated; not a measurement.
{"material": "amorphous Hf₂Si₂O₅N₂", "defect": "interstitial F", "method": "These results are calculated by density functional theory, in the hybrid HSE06 unless a key names another functional. The film is modelled by 6 periodic cells, with no surface, which were chosen from 12 for a low energy, a wide gap and few dangling bonds. First the learned potential PET-MAD-S 1.6 quenched them from the melt at about 70 K/ps, with springs to keep hot anions from pairing. r²SCAN then aged each by keeping whichever of over 100 local disturbances lowered it, and r²SCAN+rVV10 relaxed it to zero stress. Plain r²SCAN then relaxed its atoms once more. Each site is a random hollow of a cell. The film only relaxes about the defect, and isn't melted or annealed with it, so an impurity that was there during growth may be bonded otherwise. The search can move the defect by a bond or more, and to another place at each charge. Our plane-wave PAW DFT code relaxed each charge at fixed volume and spin, first in r²SCAN (500 eV) from distorted starts and from the neighbouring charges' structures, and then in HSE06 (450 eV) from the best of those, at Γ. Spin–orbit coupling and zero-point motion are left out. Charged cells have Kumagai and Oba's correction, and vertical levels that of Gake et al., both in our own code, with the film's dielectric constants from perturbation theory in r²SCAN, at Γ in one to three of its cells.", "known_error": "In our tests, mostly on vacancies, H and main-group guests in oxides and nitrides, a site's thermodynamic level in HSE06 moved by 0.05 eV in VASP at the same structures (root mean square), by 0.2 in a cell four times as large, and by 0.2 with 60% more starts, which moved a mean of six sites by 0.1. Most hardly moved, and a few by 1 eV or more. Those starts moved HSE06's vertical levels by 0.4 eV, and formation energies in both HSE06 and r²SCAN by 0.2, apart from two sites in Si₃N₄. Where we compared them, HSE06's gaps of such cells lay from about 1.5 eV under measured ones (SiO₂ and AlN) to about 1 over (Nb₂O₅), so whether a level near an edge is in a real film's gap isn't settled.", "check_against_measurements": "We found no measured level of an identified defect in an amorphous nitride. In HSE06, eleven vertical levels in amorphous oxides were 0.9 eV from measured absorption, photoemission and detrapping energies (root mean square), which misses our bar of 0.6, though an absorption also has the attraction that these leave out. The error in a change was 1.2 eV, against 2.1 for predicting none. HSE06's thermodynamic levels in two silicate glasses failed against redox potentials in melts: under 80% of pairs were in order, and changes were worse than predicting none. A melt compensates each charge and these cells don't, and the errors follow the defect's charge, by about 1 eV for each unit.", "definitions": "A level is the Fermi level at which two relaxed charges are equal in energy, whatever barrier lies between them. A vertical level keeps the atoms of its first charge, and has no attraction between electron and hole. Each method's edges are its own highest filled and lowest empty levels of the same cell with nothing added. They can be tail states, and they and the film's own traps can lie on the miscoordinated atoms that a fast quench leaves. U is the level at which a charge gains an electron less that at which it loses one. It is given only at sites where every carrier is on or beside the defect, so its mean needn't be the difference of the mean levels. A carrier counts as spread if under about half of it lies in a sphere of 15 atoms' volume. So small a cell can't hold a shallow, hydrogen-like state. A state with no unpaired electron is spin-restricted. Each method has its own state of each charge, which is the lowest that it found, except that one with a spread carrier has to be 0.7 eV lower to count, and one with a carrier trapped elsewhere 0.5 eV. Charges that weren't tried can be lower, as the film itself can trap further carriers. A bond is any contact within 0.45 Å of the covalent radii's sum that no third atom bridges at over 80°. Formation energies have the Fermi level at the method's own valence edge, and exchange atoms with F₂ molecules. They leave out what the glass itself gained, where undoing the defect shows a gain.", "charges_tried": ["0", "−1"], "sites": 6, "levels": [{"charges": "0/−1", "above_valence_edge_in_hse06_ev": {"mean": 0.87, "standard_deviation": 0.19, "sites": 6}, "below_conduction_edge_in_hse06_ev": {"mean": 3.52, "standard_deviation": 0.31, "sites": 6}, "above_valence_edge_by_site_in_hse06_ev": [0.77, 0.99, 1.17, 0.81, 0.84, 0.63], "above_valence_edge_where_all_carriers_are_on_or_beside_the_defect_in_hse06_ev": {"mean": 0.73, "standard_deviation": 0.1, "sites": 3}, "above_valence_edge_in_r2scan_ev": {"mean": 0.3, "standard_deviation": 0.2, "sites": 6}, "notes_on_hse06": ["At 3 of the 6 sites the spin changes on the atoms beside the F, and hardly on the F itself.", "At 3 of the 6 sites a carrier lies mainly on the film's atoms beyond the defect's first neighbours at charge 0, in a trap that the film has anyway or that the defect made."]}], "vertical_levels": [{"from_charge": "0", "to_charge": "−1", "above_valence_edge_in_hse06_ev": {"mean": 2.47, "standard_deviation": 0.29, "sites": 3}, "below_conduction_edge_in_hse06_ev": {"mean": 1.94, "standard_deviation": 0.23, "sites": 3}, "above_valence_edge_by_site_in_hse06_ev": [2.7, null, null, 2.14, null, 2.56], "notes_on_hse06": ["At 3 of the 6 sites there is no value, as a carrier lay away from the defect, the orbital nearest the gap wasn't the defect's, the changed state wasn't found on it, or a calculation failed. The mean leaves such sites out."]}], "states_in_hse06": [{"charge": "0", "sites_by_where_its_carriers_lie": {"on or beside the defect": 3, "some trapped elsewhere in the film": 3}, "sites_where_it_is_the_lowest_of_the_charges_tried_somewhere_in_the_gap": 6, "sites_by_unpaired_electrons": {"1": 6}, "sites_by_element_with_most_spin": {"N": 6}, "the_guests_spin_and_bonds_are_of": "the 3 of these sites with no carrier elsewhere", "spin_on_the_added_F_where_the_state_has_unpaired_electrons": {"mean": 0.05, "standard_deviation": 0.05, "sites": 3}, "bonds_of_the_added_F": {"Hf": {"mean_number": 1.7, "mean_length_angstrom": 2.13}}, "formation_energy_in_hse06_ev": {"mean": -2.03, "standard_deviation": 0.36, "sites": 6}, "formation_energy_in_r2scan_ev": {"mean": -2.36, "standard_deviation": 0.34, "sites": 6}}, {"charge": "−1", "sites_where_it_is_the_lowest_of_the_charges_tried_somewhere_in_the_gap": 6, "sites_by_unpaired_electrons": {"0": 6}, "bonds_of_the_added_F": {"Hf": {"mean_number": 1.3, "mean_length_angstrom": 2.12}, "Si": {"mean_number": 0.2, "mean_length_angstrom": 1.58}}, "formation_energy_in_hse06_ev": {"mean": -1.16, "standard_deviation": 0.22, "sites": 6}, "formation_energy_in_r2scan_ev": {"mean": -2.06, "standard_deviation": 0.22, "sites": 6}}], "film": {"cells": 6, "atoms_in_a_cell": {"Hf": 20, "N": 20, "O": 50, "Si": 20}, "atoms_of_all_its_cells_by_number_of_bonds_in_r2scan": {"Hf": {"4": 2, "5": 24, "6": 61, "7": 29, "8": 3, "9": 1}, "N": {"3": 69, "4": 50, "5": 1}, "O": {"2": 114, "3": 172, "4": 14}, "Si": {"4": 116, "5": 4}}, "density_in_r2scan_rvv10_g_per_cm3": 6.23, "static_dielectric_constant_in_r2scan": 11.96, "electronic_dielectric_constant_in_r2scan": 3.82, "gap_in_hse06_ev": 4.39, "gap_in_r2scan_ev": 3.43, "cells_found_to_trap_one_hole_stably_with_nothing_added_in_hse06": "6 of 6", "level_of_that_hole_above_valence_edge_in_hse06_ev": {"mean": 0.72, "standard_deviation": 0.17, "sites": 6}, "cells_found_to_trap_one_electron_stably_with_nothing_added_in_hse06": "6 of 6", "level_of_that_electron_above_valence_edge_in_hse06_ev": {"mean": 3.81, "standard_deviation": 0.25, "sites": 6}}, "run_times": ["a batch of r²SCAN relaxations in our DFT code, 55 runs (110 to 111 atoms): 11 to 1,037 s each on 16 vCPUs (AMD EPYC).", "a batch of HSE06 relaxations in our DFT code, 25 runs (2 to 111 atoms): 12 to 944 s each on 16 vCPUs (AMD EPYC).", "a batch of HSE06 single points in our DFT code, 3 runs (111 atoms): 42 to 60 s each on 16 vCPUs (AMD EPYC)."]}